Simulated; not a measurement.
{"formula": "HfNbTe4", "space_group": "P-3m1", "property": "orbital make-up of the electronic states", "method": {"name": "r²SCAN+rVV10, with Löwdin's projections of the states", "program": "our DFT code", "known_error": "In our tests on 61 crystals, our DFT code and VASP agreed within 0.05 eV on a centre and 1 point on a share nine times in ten, but another choice of orbitals often changes a share by 10 to 60% of itself, and typically moves a centre by 0.1 eV, or by 0.3 for an early metal's d and 0.7 for a metal's p."}, "notes": ["Our DFT code projects the states on free atoms' orbitals, made orthogonal by Löwdin's method, and our own script averages over energy, so counts and shares are approximate.", "A shell's centre is the mean energy of the middle 80% of its filled states, over all its element's atoms, and its marks are the means around their 10% and 90% points. Its count includes its share of the bonds, so a formally empty shell has one too.", "Energies are from the Fermi level, and states are counted down to −17 eV. A shell may have gaps between its marks, so its centre is a mean and needn't be a level. Weight in a distant band can pull a mark far out, and the centre too.", "Densities of states are of both spins, and are converged to about 5%, except beside narrow peaks and in dips. Those at the Fermi level are averaged over about 0.1 eV, so beside a steep edge they take in its tail.", "The rest of the states lies in shells that aren't named, such as most elements' outer s, or in no orbital, as between the atoms. Most metals' empty p shells aren't projected on, so their neighbours' counts and shares take in part of that weight.", "These states are calculated without spin–orbit coupling, which would split Hf 5d and Te 5p."], "caution": "The crystal's structure or ground state is in some doubt; see the notes after the results.", "structure": {"cell": {"a": 3.835, "c": 13.593}, "sites": [["Hf", "1a", 0, 0, 0], ["Nb", "1b", 0, 0, 0.5], ["Te", "2d", "1/3", "2/3", 0.1329], ["Te", "2d", "1/3", "2/3", 0.6292]], "relaxed_in": "r²SCAN+rVV10", "starting_structure": "a calculated one, made by putting other elements into a structure from the Materials Project or the Crystallography Open Database and relaxing it with the learned potential PET-OMat"}, "values": {"filled_shells": {"Hf 5d": {"electrons_per_atom": 2.9, "centre_eV": null, "lower_mark_eV": null, "upper_mark_eV": -1.4}, "Nb 4d": {"electrons_per_atom": 4.3, "centre_eV": -2.67, "lower_mark_eV": null, "upper_mark_eV": -0.4}, "Te 5s": {"electrons_per_atom": 1.8, "centre_eV": -11.4, "lower_mark_eV": -12.2, "upper_mark_eV": -7.9}, "Te 5p": {"electrons_per_atom": 4.3, "centre_eV": -3.03, "lower_mark_eV": -4.8, "upper_mark_eV": -1.3}}, "states_at_the_fermi_level_per_eV_per_atom": 0.38, "mean_states_per_eV_per_atom_in_ranges_from_the_fermi_level": {"−1.5 to 0 eV": 0.41, "−0.3 to 0 eV": 0.34, "0 to 0.3 eV": 0.43, "0 to 1.5 eV": 0.68}, "shares_at_the_fermi_level_percent": {"Nb 4d": 46, "Te 5p": 31, "Hf 5d": 19, "Te 5s": 1, "the rest": 3}, "states_at_the_fermi_level_per_eV_per_atom_of_its_element": {"Hf 5d": 0.42, "Nb 4d": 1.04, "Te 5s": 0.008, "Te 5p": 0.17}}, "ground_state": {"method": "r²SCAN+rVV10", "program": "our DFT code", "energy_above_hull_meV_per_atom": 41, "magnetic_order": "ferromagnetic", "kind_of_order_is_decided_in_this_method": false}, "notes_on_the_results": {"notes": ["Part of Hf 5d lies far down, among the s bands, which pull its lower mark down to −9.0 eV, and can pull its centre too, which comes out at −3.25 eV, so neither is given as a value.", "Part of Nb 4d lies far down, among the s bands, which pull its lower mark down to −6.7 eV, so that isn't given as a value.", "Within 1.5 eV of the Fermi level the density of states, per eV and atom and averaged over about 0.1 eV, is highest (1.07) at +1.25 eV. It stays above half of that from +0.58 to +1.48 eV. Within 1.5 eV of the Fermi level it is lowest (0.31) at −0.60 eV.", "The remaining notes are on the crystal's structure and ground state.", "The magnetic order is undecided, since the lowest states are too close to rank with confidence. DFT often gives a metal weak moments that the real one lacks, so this one's may not be real."]}, "run_times": {"this_property": ["Our DFT code, r²SCAN+rVV10 single point with density of states (6 atoms, 363 k-points, 2,000-point k-mesh for the density of states, spin-polarised): 73 s on 16 vCPUs (Intel Xeon)."]}}